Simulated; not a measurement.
{"formula": "Ho6FeSb2", "space_group": "P-62m", "property": "orbital make-up of the electronic states", "method": {"name": "r²SCAN+rVV10, with Löwdin's projections of the states", "program": "our DFT code", "known_error": "In our tests on 61 crystals, our DFT code and VASP agreed within 0.05 eV on a centre and 1 point on a share nine times in ten, but another choice of orbitals often changes a share by 10 to 60% of itself, and typically moves a centre by 0.1 eV, or by 0.3 for an early metal's d and 0.7 for a metal's p."}, "notes": ["Our DFT code projects the states on free atoms' orbitals, made orthogonal by Löwdin's method, and our own script averages over energy, so counts and shares are approximate.", "A shell's centre is the mean energy of the middle 80% of its filled states, over all its element's atoms, and its marks are the means around their 10% and 90% points. Its count includes its share of the bonds, so a formally empty shell has one too.", "Energies are from the Fermi level, and states are counted down to −12 eV, or −17 for Ho 5d, Sb 5s and Sb 5p. A shell may have gaps between its marks, so its centre is a mean and needn't be a level. Weight in a distant band can pull a mark far out, and the centre too.", "Densities of states are of both spins, and are converged to about 5%, except beside narrow peaks and in dips. Those at the Fermi level are averaged over about 0.1 eV, so beside a steep edge they take in its tail.", "The rest of the states lies in shells that aren't named, such as most elements' outer s, or in no orbital, as between the atoms. Most metals' empty p shells aren't projected on, so their neighbours' counts and shares take in part of that weight.", "The d shell of Ho is wide enough to take in part of the neighbours' states, so its weight in the filled states and at the Fermi level can be too high.", "These states are calculated without spin–orbit coupling, which would split Sb 5p.", "The remaining notes are on the crystal's structure and ground state.", "Ho is calculated as trivalent, with its 4f electrons held in the core, so their moment and levels are left out. Its PAW file is pslibrary's, regenerated with an added f projector that was set by agreement with VASP.", "r²SCAN puts the magnetic metals Cr, Fe and Co too low in energy beside many of their compounds, so one that has been made can seem unstable, most of all where that element is among its competing phases.", "The ground state's values with spin–orbit coupling are our DFT code's without it, plus the changes that VASP finds in r²SCAN, since our DFT code can't add it with our PAW files that hold 4f electrons in the core.", "r²SCAN+rVV10 can give a metal moments that are too large, or that the real one lacks, and can choose the wrong order."], "caution": "The crystal's structure or ground state is in some doubt; see the notes after the results.", "values": {"filled_shells": {"Ho 5d": {"electrons_per_atom": 2.2, "centre_eV": -1.74, "lower_mark_eV": -4.8, "upper_mark_eV": -0.3}, "Fe 3d": {"electrons_per_atom": 6.7, "centre_eV": -2.54, "lower_mark_eV": -3.3, "upper_mark_eV": -0.9}, "Sb 5s": {"electrons_per_atom": 1.5, "centre_eV": -9.87, "lower_mark_eV": -10.3, "upper_mark_eV": -8.3}, "Sb 5p": {"electrons_per_atom": 3.8, "centre_eV": -3.13, "lower_mark_eV": -4.5, "upper_mark_eV": -1.4}}, "states_at_the_fermi_level_per_eV_per_atom": 0.79, "mean_states_per_eV_per_atom_in_ranges_from_the_fermi_level": {"−1.5 to 0 eV": 0.85, "−0.3 to 0 eV": 0.6, "0 to 0.3 eV": 0.79, "0 to 1.5 eV": 0.84}, "shares_at_the_fermi_level_percent": {"Ho 5d": 80, "Fe 3d": 6, "Sb 5p": 3, "the rest": 10}, "states_at_the_fermi_level_per_eV_per_atom_of_its_element": {"Ho 5d": 0.95, "Fe 3d": 0.44, "Sb 5s": 0.012, "Sb 5p": 0.12}}, "structure": {"cell": {"a": 8.124, "c": 4.114}, "sites": [["Ho", "3f", 0.4011, 0, 0], ["Ho", "3g", 0.7627, 0, 0.5], ["Fe", "1a", 0, 0, 0], ["Sb", "2d", "1/3", "2/3", 0.5]], "relaxed_in": "r²SCAN+rVV10", "starting_structure": "a measured one from the Crystallography Open Database"}, "ground_state": {"method": "r²SCAN+rVV10", "program": "our DFT code", "energy_above_hull_meV_per_atom": 11, "magnetic_order_without_4f_moments": "ferrimagnetic", "kind_of_order_is_decided_in_this_method": false}, "notes_on_the_results": {"notes": ["Within 1.5 eV of the Fermi level the density of states, per eV and atom and averaged over about 0.1 eV, is highest (1.41) at +0.40 eV. It stays above half of that from −0.13 to +1.13 eV. Within 1.5 eV of the Fermi level it is lowest (0.39) at −0.25 eV.", "The remaining notes are on the crystal's structure and ground state.", "The magnetic order is undecided, since the lowest states are too close to rank with confidence.", "Its lanthanide's own metal may have a lower magnetic order or stacking than we have counted, which could raise the energy above the hull slightly."]}, "run_times": {"this_property": ["Our DFT code, r²SCAN+rVV10 single point with density of states (9 atoms, 225 k-points, 1,600-point k-mesh for the density of states, spin-polarised): 84 s on 16 vCPUs (AMD EPYC)."]}}